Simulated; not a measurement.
{"formula": "CaO", "space_group": "Fm-3m", "property": "a structure, formation energy and energy above competing phases from up to four learned potentials", "method": {"name": "a look by learned potentials, starting from the crystal as relaxed in r²SCAN", "program": "UPET 0.3.1; MACE 0.3.16; ASE 3.30", "run_in": "the learned potential PET-MAD", "as_run": ["Learned potentials relaxed the crystal again, with its symmetry kept, so the structure and all values here come from their relaxations and not from DFT's. They give no moments and no gap. This is PET-MAD's structure."], "in_general": "Up to four learned potentials, and not DFT, relax the crystal, its elements and its likeliest competing phases: PET-MAD 1.6 and PET-OMATPES, which learned r²SCAN, and PET-OMat and MACE-MPA-0, which learned PBE. The first that suits it gives the values. None has dispersion or tells magnetic orders apart. For nine in ten dense, nonmagnetic crystals, volume was within 1% of r²SCAN's, and energy above competing phases within 25 meV per atom. ASE relaxes each structure, and our own scripts compare their energies. A gas is taken as a solid, with a fixed correction to r²SCAN's gas in the potentials that learned that functional."}, "notes": ["potential | learned from | space group | volume (Å³ per atom) | formation energy (eV per atom) | height above the lowest mixture (meV per atom)", "Fixed settings of the potentials' relaxations of a crystal and its competing phases, unless a run says otherwise: BFGS moves the atoms and the cell together, in steps of up to 0.15 Å, until the forces are under 0.003 eV/Å or ten energies in a row lie within 0.04 meV per atom. It stops after 300 steps, or fewer in a cell of over 20 atoms, and has then settled only if its energy moved by under 2 meV per atom in the last fifth of those steps."], "values": {"volume_in_a_learned_potential_at_its_own_relaxed_structure_in_Å³_per_atom": 13.81, "formation_energy_in_a_learned_potential_at_its_own_relaxed_structures_in_eV_per_atom": -3.218, "energy_above_competing_phases_in_a_learned_potential_at_its_own_relaxed_structures_in_meV_per_atom": -966}, "structure": {"cell": {"a": 4.795}, "sites": [["Ca", "4a", 0, 0, 0], ["O", "4b", 0.5, 0.5, 0.5]], "relaxed_in": "r²SCAN", "starting_structure": "a measured one from the Crystallography Open Database"}, "notes_on_the_results": {"notes": ["Learned potentials relaxed the crystal again, with its symmetry kept, so the structure and all values here come from their relaxations and not from DFT's. They give no moments and no gap. This is PET-MAD's structure.", "Relaxed CaO: space group Fm-3m, 2 atoms in the primitive cell, 13.81 Å³ per atom, 3.37 g/cm³", "{\"group\": \"Fm-3m\", \"cell\": {\"a\": 4.798}, \"sites\": [[\"Ca\", \"4a\", 0, 0, 0], [\"O\", \"4b\", 0.5, 0.5, 0.5]]}", "Neighbours: Ca has 6 O at 2.40 Å [CaO₆ octahedron]. O has 6 Ca at 2.40 Å. The shortest Ca–Ca distance is 3.39 Å.", "PET-MAD | r²SCAN | Fm-3m | 13.81 | −3.218 | −966", "PET-OMATPES | r²SCAN | Fm-3m | 13.88 | −3.204 | −959", "PET-OMat | PBE | Fm-3m | 14.17 | −2.954 | −881", "MACE-MPA-0 | PBE | Fm-3m | 14.10 | −2.918 | −887", "Each potential's energies are on its own scale. It relaxed the elements too, and the listed phase that was likeliest to compete: one compound of another formula. In PET-MAD the energy above these competing phases is −966 meV per atom, which is the height above the mixture.", "In each potential, the lowest mixture is 88% Ca₃O₂(O₂) (structure by analogy, space group Pnma) and 12% elemental Ca (space group Fm-3m), by atoms.", "Relaxing the crystal took 2 steps in PET-MAD, 2 steps in PET-OMATPES (from PET-MAD's result), 2 steps in PET-OMat and 2 steps in MACE-MPA-0."]}, "run_times": {"this_calculation": ["The learned potentials MACE-MPA-0, PET-MAD, PET-OMat and PET-OMATPES, relaxation in each, 6 runs: from 16 s (2 atoms) to 57 s (28 atoms) on 4 vCPUs (AMD EPYC), summing to 3.3 min."]}}